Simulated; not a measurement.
{"formula": "Zr2Cu2GeSiAs2", "space_group": "P-4m2", "property": "orbital make-up of the electronic states", "method": {"name": "r²SCAN, with Löwdin's projections of the states", "program": "our DFT code", "known_error": "In our tests on 61 crystals, our DFT code and VASP agreed within 0.05 eV on a centre and 1 point on a share nine times in ten, but another choice of orbitals often changes a share by 10 to 60% of itself, and typically moves a centre by 0.1 eV, or by 0.3 for an early metal's d and 0.7 for a metal's p."}, "notes": ["Our DFT code projects the states on free atoms' orbitals, made orthogonal by Löwdin's method, and our own script averages over energy, so counts and shares are approximate.", "A shell's centre is the mean energy of the middle 80% of its filled states, over all its element's atoms, and its marks are the means around their 10% and 90% points. Its count includes its share of the bonds, so a formally empty shell has one too.", "Energies are from the Fermi level, and states are counted down to −12 eV, or −17 for Zr 4d, Ge 4s, Ge 4p, Si 3p, As 4s and As 4p. A shell may have gaps between its marks, so its centre is a mean and needn't be a level. Weight in a distant band can pull a mark far out, and the centre too.", "Densities of states are of both spins, and are converged to about 5%, except beside narrow peaks and in dips. Those at the Fermi level are averaged over about 0.1 eV, so beside a steep edge they take in its tail.", "The rest of the states lies in shells that aren't named, such as most elements' outer s, or in no orbital, as between the atoms. Most metals' empty p shells aren't projected on, so their neighbours' counts and shares take in part of that weight."], "values": {"filled_shells": {"Zr 4d": {"electrons_per_atom": 3.2, "centre_eV": -3.06, "lower_mark_eV": -8.0, "upper_mark_eV": -1.0}, "Cu 3d": {"electrons_per_atom": 9.7, "centre_eV": -3.72, "lower_mark_eV": -5.1, "upper_mark_eV": -2.3}, "Ge 4s": {"electrons_per_atom": 1.3, "centre_eV": -9.15, "lower_mark_eV": -11.7, "upper_mark_eV": -4.3}, "Ge 4p": {"electrons_per_atom": 2.8, "centre_eV": -3.8, "lower_mark_eV": null, "upper_mark_eV": -1.4}, "Si 3p": {"electrons_per_atom": 2.7, "centre_eV": -3.71, "lower_mark_eV": null, "upper_mark_eV": -1.4}, "As 4s": {"electrons_per_atom": 1.6, "centre_eV": -12.26, "lower_mark_eV": -13.1, "upper_mark_eV": -8.1}, "As 4p": {"electrons_per_atom": 3.9, "centre_eV": -4.29, "lower_mark_eV": -6.6, "upper_mark_eV": -1.5}}, "states_at_the_fermi_level_per_eV_per_atom": 0.15, "mean_states_per_eV_per_atom_in_ranges_from_the_fermi_level": {"−1.5 to 0 eV": 0.27, "−0.3 to 0 eV": 0.1, "0 to 0.3 eV": 0.18, "0 to 1.5 eV": 0.33}, "shares_at_the_fermi_level_percent": {"Zr 4d": 47, "As 4p": 15, "Si 3p": 11, "Ge 4p": 10, "Cu 3d": 6, "Ge 4s": 2, "the rest": 9}, "states_at_the_fermi_level_per_eV_per_atom_of_its_element": {"Zr 4d": 0.28, "Cu 3d": 0.036, "Ge 4s": 0.019, "Ge 4p": 0.11, "Si 3p": 0.13, "As 4s": 0.003, "As 4p": 0.09}}, "structure": {"cell": {"a": 3.68, "c": 9.692}, "sites": [["Zr", "2g", 0, 0.5, 0.276], ["Cu", "1a", 0, 0, 0], ["Cu", "1b", 0.5, 0.5, 0], ["Ge", "1c", 0.5, 0.5, 0.5], ["Si", "1d", 0, 0, 0.5], ["As", "2g", 0, 0.5, 0.8253]], "relaxed_in": "r²SCAN", "starting_structure": "a calculated one from the Open Quantum Materials Database"}, "ground_state": {"method": "r²SCAN", "program": "our DFT code", "energy_above_hull_meV_per_atom": 24, "magnetic_order": "none"}, "notes_on_the_results": {"notes": ["Part of Ge 4p lies far down, among the s bands, which pull its lower mark down to −8.7 eV, so that isn't given as a value.", "Part of Si 3p lies far down, among the s bands, which pull its lower mark down to −9.2 eV, so that isn't given as a value.", "Within 1.5 eV of the Fermi level the density of states, per eV and atom and averaged over about 0.1 eV, is highest (0.57) at the lower end of that range. Within 1.5 eV of the Fermi level it is lowest (0.097) at −0.15 eV."]}, "run_times": {"this_property": ["Our DFT code, r²SCAN single point with density of states (8 atoms, 400 k-points, 2,268-point k-mesh for the density of states): 26 s on 16 vCPUs (AMD EPYC)."]}}